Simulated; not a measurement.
{"formula": "Ti3GeC2", "space_group": "P6_3/mmc", "property": "a first look at the mean thermal expansion and, from orthorhombic up, each axis's", "method": {"name": "quasi-harmonic phonons in a learned potential, starting from the crystal as relaxed in r²SCAN", "program": "the learned potential PET-OMAD", "settings": {"potential": "PET-OMAD"}, "run_in": "PET-OMAD", "by_quantity": ["bulk modulus: PET-OMAD, Reuss's bound at 300 K, on a structure that the potential relaxed and DFT didn't", "Grüneisen parameter: PET-OMAD, quasi-harmonic to first order, on a structure that the potential relaxed and DFT didn't, at 300 K", "heat capacity: PET-OMAD, quasi-harmonic to first order, at constant pressure, on a structure that the potential relaxed and DFT didn't, at 300 K", "linear thermal expansion: PET-OMAD, quasi-harmonic to first order, on a structure that the potential relaxed and DFT didn't, at 300 K; a mean over directions", "mean linear thermal expansion: PET-OMAD, quasi-harmonic to first order, on a structure that the potential relaxed and DFT didn't; a mean over directions"], "in_general": "The potential, not DFT, relaxes the crystal, whose phonons are calculated with it pulled and pushed. Grüneisen's relation gives the expansion, at the volume of 0 K. A potential's phonons can change erratically with strain. Which axis expands most is often wrong. The potential gives the forces and stresses. Our own scripts relax the crystal and take its compliance and force constants by finite differences, phonopy interpolates those, and the scripts sum over the modes.", "caveats": ["The phonons are on a dense mesh, with the crystal pulled and pushed a little. The axes are those of its cell in P6_3/mmc, with a = 3.06 and c = 17.70 Å. The values along them are very unsure: the length of our pulls alone can part two equivalent directions by 10 × 10⁻⁶/K, as it did when hcp Zr was treated as orthorhombic.", "In our test PET-OMAD ranked the axes rightly for only 11 of 22 crystals. It leaves out electrons, spins, defects, melting and other changes of phase, and any anharmonicity beyond the modes' shift with strain.", "This first-order formula was chosen here over the full quasi-harmonic one because it matched measured expansions better, and this crystal may have been among those compared."]}, "notes": ["Thermal expansion, quasi-harmonic to first order, in the learned potential PET-OMAD, which learned PBEsol. The potential itself relaxed the crystal, to 12.00 Å³ per atom, and every value here is for that structure, which DFT didn't relax. The phonons are on a dense mesh, with the crystal pulled and pushed a little. The axes are those of its cell in P6_3/mmc, with a = 3.06 and c = 17.70 Å. The values along them are very unsure: the length of our pulls alone can part two equivalent directions by 10 × 10⁻⁶/K, as it did when hcp Zr was treated as orthorhombic. In our test PET-OMAD ranked the axes rightly for only 11 of 22 crystals. It leaves out electrons, spins, defects, melting and other changes of phase, and any anharmonicity beyond the modes' shift with strain."], "values": {"mean_linear_thermal_expansion_at_300_K_by_a_learned_potential_in_10⁻⁶/K": 7.7, "mean_linear_thermal_expansion_from_300_to_1000_K_by_a_learned_potential_in_10⁻⁶/K": 9.0, "mean_Grüneisen_parameter_at_300_K_by_a_learned_potential": 1.5, "thermal_pressure_coefficient_at_300_K_by_a_learned_potential_in_MPa/K": 3.89, "Reuss_bulk_modulus_at_300_K_by_a_learned_potential_in_GPa": "165.8 (and 173.0 at 0 K without vibrations)", "heat_capacity_at_constant_pressure_at_300_K_by_a_learned_potential_in_J/(K·mol_of_atoms)": 19.1, "thermal_expansion_along_a_at_300_K_by_a_learned_potential_in_10⁻⁶/K": 6.5, "thermal_expansion_along_b_at_300_K_by_a_learned_potential_in_10⁻⁶/K": 6.5, "thermal_expansion_along_c_at_300_K_by_a_learned_potential_in_10⁻⁶/K": 10.1}, "structure": {"cell": {"a": 3.09, "c": 17.803}, "sites": [["Ti", "2a", 0, 0, 0], ["Ti", "4f", "1/3", "2/3", 0.1328], ["Ge", "2b", 0, 0, 0.25], ["C", "4f", "1/3", "2/3", 0.572]], "relaxed_in": "r²SCAN", "starting_structure": "a calculated one from the Materials Project"}, "notes_on_the_results": {"notes": ["At 300 K the mean linear coefficient is 7.7 × 10⁻⁶/K: 6.5 across c and 10.1 along c. The mean coefficient is 3.2 at 100 K, 6.2 at 200 K, 8.5 at 400 K, 8.9 at 500 K, 9.3 at 700 K, 9.5 at 1000 K and 9.6 at 1300 K, and averages 9.0 from 300 to 1000 K. The modes and the stiffness are kept as at 0 K, so a real crystal's coefficient usually rises further when hot.", "At 300 K the coefficient is the mean Grüneisen parameter, 1.50, times the heat capacity, 2.60 J/(K cm³), over three times the bulk modulus, 168.4 GPa by Reuss's bound, all at the volume that zero-point motion gives at 0 K. The first two multiply to the thermal pressure coefficient, by which the pressure rises at fixed volume: 3.89 MPa/K.", "The lowest third of the modes, at 176 cm⁻¹ on average and with 49% of their kinetic energy on Ti, have a Grüneisen parameter of 1.72, and add 3.6 × 10⁻⁶/K to the mean coefficient. For the middle third (310 cm⁻¹, 95% on Ti) those are 1.44 and 2.7, and for the highest (619 cm⁻¹, 94% on C) 1.18 and 1.3.", "If the cell were held, the thermal pressure would grow by 3.65 across c and 4.33 along c, in MPa/K. The compliances that turn that into strain, at the volume of 0 K, are S₁₁ + S₁₂ = 2.75, S₁₃ = −0.81 and S₃₃ = 3.70 per TPa.", "Zero-point motion changes the static crystal's volume by +0.71%, and warming to 300 K by a further +0.39%. That takes the bulk modulus from the static crystal's 173.0 GPa to 165.8. The heat capacity at 300 K is 18.9 J/(K·mol of atoms) at constant volume, and 19.1 at constant pressure."]}, "run_times": {"this_calculation": ["The learned potential PET-OMAD, relaxation (12 atoms): 5 s on 4 vCPUs (AMD EPYC).", "The learned potential PET-OMAD, relaxation, and quasi-harmonic phonons in supercells (12-atom unit cell): 2.1 min on 4 vCPUs (AMD EPYC).", "Together these used 8.8 vCPU-minutes."]}}